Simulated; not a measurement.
{"formula": "Ni5AlSb", "space_group": "P4/mmm", "property": "optical response and colour of a metal", "method": {"name": "r²SCAN", "program": "dft", "known_error": "In our tests on 21 metals, its reflectance near 633 nm missed the measured one by 4 percentage points in the median, but by 19 to 28 in copper, TiN and AuAl₂, and in an earlier test by 38 in VN."}, "notes": ["The spectrum is that of independent particles, without local fields or spin–orbit coupling. The free electrons' damping isn't calculated, but taken as 0.1 eV. The transitions between bands are smeared by 0.1 eV, and their lifetimes, which would smooth peaks and dips, are left out.", "A reflectance is a flat surface's at normal incidence, and the colour is that of its mirror reflection in daylight. They and ε are means over polarisations. The film is free-standing and has that mean ε, and the sunlight is AM1.5G. The sphere is far smaller than the wavelength, and a value for a range is a mean over photon energy.", "The lowest plasmon is taken as the first energy at which ε₁ rises through zero with an ε₂ under 2, or under 5 if that zero is sharp. The strongest peak of energy loss can lie far higher. Over 8 eV ε₁ often grazes zero, so the plasmon can be many eV wide, and another zero could have counted. Its energy hasn't been tested against measurement."], "structure": {"cell": {"a": 3.605, "c": 6.935}, "sites": [["Ni", "1a", 0, 0, 0], ["Ni", "4i", 0, 0.5, 0.2431], ["Al", "1c", 0.5, 0.5, 0], ["Sb", "1b", 0, 0, 0.5]], "relaxed_in": "r²SCAN", "starting_structure": "a calculated one from the Open Quantum Materials Database"}, "values": {"unscreened_plasma_energy_of_free_electrons_eV": 2.89, "least_unscreened_plasma_energy_over_polarisations_eV": 2.65, "polarisation_of_plasmon_and_onset": "along c", "lowest_plasmon_eV": 18.82, "interband_onset_eV": null, "reflectance_percent": {"450 nm": 54, "550 nm": 65, "633 nm": 68, "650 nm": 69}, "permittivity_at_633_nm": {"ε1": -13, "ε2": 21}, "interband_ε2": {"0.5 eV": 35, "0.75 eV": 69, "1 eV": 90, "1.25 eV": 62, "1.5 eV": 42, "2 eV": 20, "3 eV": 9.8, "5 eV": 7.6}, "plasmonic_quality_−ε1/ε2_at_633_nm": 0.63, "colour_CIELAB": {"L*": 84, "a*": -1, "b*": 9, "C*": 9}, "sunlight_absorbed_by_an_opaque_piece_percent": 33, "daylight_through_a_10_nm_film_percent": 25, "width_of_hyperbolic_range_eV": 0.0, "absorption_of_a_small_sphere_in_water_um2_per_um3": {"400 to 700 nm": 19, "700 to 1350 nm": 2.8}, "mean_interband_ε2_from_800_to_2500_nm": 65}, "ground_state": {"method": "r²SCAN", "program": "dft", "energy_above_hull_meV_per_atom": 49, "magnetic_order": "none"}, "notes_on_the_results": {"notes": ["The free electrons' plasma energy is 2.89 eV (2.7 across c and 3.3 along c). The plasmon is given for light polarised along c, where the crystal conducts best. That polarisation's ε₁ first rises through zero at 0.35 eV, but with an ε₂ of 45 that is too damped to count as a plasmon. The lowest zero that is sharp, or has little loss, is the plasmon at 18.82 eV.", "Up to 8 eV, the mean ε₂ of the transitions between bands has local peaks of 93 at 1.0 eV and 9.7 at 4.6 eV. For light polarised along c, the ε₂ of the transitions between bands is already over 1 at 0.3 eV, the lowest energy that is looked at, so no onset is given. A clear window, in which it stays under 1 just above the plasmon, is looked for only where the plasmon lies under 5 eV.", "At 633 nm, depending on the polarisation, it reflects 65% across c and 73% along c, a contrast of 7 points by the unrounded values.", "The absorption of a small sphere of it in water has no strong, clear peak between 0.5 and 5 eV, but rises to 63 μm² per μm³ by 5 eV. The sphere's plasmon needs ε₁ near −3.5 and a small ε₂.", "From 3.61 eV to 4.69 eV, ε₁ is negative for one polarisation and positive for another, and that is the widest of several such stretches. But to count as hyperbolic it has to be larger in size than ε₂ in both, and no such range is 0.05 eV wide. Within that stretch it comes nearest at 4.17 eV, where ε is 1.5 + 7.4i across c and −1.5 + 7.5i along c."]}, "run_times": {"this_property": ["r²SCAN single point with independent-particle optics (7 atoms, 648 k-points, 324-point k-mesh for the optics, 111 bands, k·p interpolation between the k-points): 68 s on 4 vCPUs (AMD EPYC)."]}}